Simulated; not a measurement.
{"formula": "Sc3Pd4Al2", "space_group": "P-3m1", "property": "optical response and colour of a metal", "method": {"name": "r²SCAN", "program": "dft", "known_error": "In our tests on 21 metals, its reflectance near 633 nm missed the measured one by 4 percentage points in the median, but by 19 to 28 in copper, TiN and AuAl₂, and in an earlier test by 38 in VN."}, "notes": ["The spectrum is that of independent particles, without local fields or spin–orbit coupling. The free electrons' damping isn't calculated, but taken as 0.1 eV. The transitions between bands are smeared by 0.1 eV, and their lifetimes, which would smooth peaks and dips, are left out.", "A reflectance is a flat surface's at normal incidence, and the colour is that of its mirror reflection in daylight. They and ε are means over polarisations. The film is free-standing and has that mean ε, and the sunlight is AM1.5G. The sphere is far smaller than the wavelength, and a value for a range is a mean over photon energy. The dip is the lowest clear local minimum from 390 to 750 nm, and its place is only rough.", "The lowest plasmon is taken as the first energy at which ε₁ rises through zero with an ε₂ under 2, or under 5 if that zero is sharp. The strongest peak of energy loss can lie far higher. Over 8 eV ε₁ often grazes zero, so the plasmon can be many eV wide, and another zero could have counted. Its energy hasn't been tested against measurement."], "structure": {"cell": {"a": 4.505, "c": 8.529}, "sites": [["Sc", "1a", 0, 0, 0], ["Sc", "2d", "1/3", "2/3", 0.4152], ["Pd", "2c", 0, 0, 0.3282], ["Pd", "2d", "1/3", "2/3", 0.099], ["Al", "2d", "1/3", "2/3", 0.7853]], "relaxed_in": "r²SCAN", "starting_structure": "a calculated one from the Alexandria database"}, "values": {"unscreened_plasma_energy_of_free_electrons_eV": 3.0, "least_unscreened_plasma_energy_over_polarisations_eV": 2.47, "polarisation_of_plasmon_and_onset": "across c", "lowest_plasmon_eV": 12.88, "interband_onset_eV": null, "reflectance_percent": {"450 nm": 38, "550 nm": 43, "633 nm": 53, "650 nm": 54}, "permittivity_at_633_nm": {"ε1": -3.7, "ε2": 11}, "dip_in_reflectance": {"wavelength_nm": 420, "reflectance_percent": 38}, "interband_ε2": {"0.5 eV": 103, "0.75 eV": 71, "1 eV": 38, "1.25 eV": 32, "1.5 eV": 20, "2 eV": 11, "3 eV": 10, "5 eV": 7.6}, "plasmonic_quality_−ε1/ε2_at_633_nm": 0.33, "colour_CIELAB": {"L*": 73, "a*": 8, "b*": 8, "C*": 11}, "sunlight_absorbed_by_an_opaque_piece_percent": 42, "daylight_through_a_10_nm_film_percent": 42, "width_of_hyperbolic_range_eV": 0.0, "absorption_of_a_small_sphere_in_water_um2_per_um3": {"400 to 700 nm": 22, "700 to 1350 nm": 5.7}, "mean_interband_ε2_from_800_to_2500_nm": 48}, "ground_state": {"method": "r²SCAN", "program": "dft", "energy_above_hull_meV_per_atom": 66, "magnetic_order": "none"}, "notes_on_the_results": {"notes": ["The free electrons' plasma energy is 3.00 eV (3.2 across c and 2.5 along c). The plasmon is given for light polarised across c, where the crystal conducts best. That polarisation's ε₁ first rises through zero at 2.29 eV, but with an ε₂ of 9.0 that is too damped to count as a plasmon. The lowest zero that is sharp, or has little loss, is the plasmon at 12.88 eV.", "Up to 8 eV, the mean ε₂ of the transitions between bands has a local peak of 12 at 3.6 eV. For light polarised across c, the ε₂ of the transitions between bands is already over 1 at 0.3 eV, the lowest energy that is looked at, so no onset is given. A clear window, in which it stays under 1 just above the plasmon, is looked for only where the plasmon lies under 5 eV.", "At 633 nm, by axis, ε is −1.9 + 12i across c and −7.3 + 9.7i along c. Depending on the polarisation, it reflects 49% across c and 62% along c, a contrast of 13 points.", "Between 0.5 and 5 eV, a small sphere of it in water absorbs with its most prominent peak at 2.24 eV, where its cross-section for each volume is 27 μm² per μm³ and ε is −2.2 + 7.1i for the polarisation that absorbs most. By 5 eV that cross-section has risen further, to 56. The sphere's plasmon needs ε₁ near −3.5 and a small ε₂.", "From 4.60 eV to 4.97 eV, ε₁ is negative for one polarisation and positive for another, and that is the widest of several such stretches. But to count as hyperbolic it has to be larger in size than ε₂ in both, and no such range is 0.05 eV wide. Within that stretch it comes nearest at 4.80 eV, where ε is −0.50 + 8.5i across c and 0.86 + 8.1i along c."]}, "run_times": {"this_property": ["r²SCAN single point with independent-particle optics (9 atoms, 450 k-points, 137 bands, k·p interpolation between the k-points): 82 s on 4 vCPUs (AMD EPYC)."]}}